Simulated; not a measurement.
{"reaction": "Hf(tBu)(OMe)3 → Hf(OMe)3 + tBu", "what": "Loss of tBu from (tert-butyl)trimethoxohafnium as a radical, in the gas", "ligands": {"tBu": "tert-butyl", "OMe": "methoxo"}, "about": "Each species is calculated as one uncharged molecule in vacuum, in its lowest form found, whatever its form in a real solid, liquid or vapour. Molecules are chosen to fill series, and some have never been made.", "series": ["Loss of tBu from M(tBu)(OMe)3 as a radical, in the gas", "Loss of X from Hf(OMe)3X as a radical, in the gas", "Loss of tBu from Hf(tBu)Z3 as a radical, in the gas"], "method": {"program": "The DFT code, in Gaussian basis sets, with all electrons and scalar relativity (X2C).", "structures": "Shapes, conformers and spins were searched with the learned potential OrbMol-v2. The lowest few of each spin were then relaxed in PBE0-D3(BJ), which also gave the harmonic vibrations. That used x2c-TZVPPall on C and H, and the energies' basis on other atoms.", "energies": "Single points on those structures, each with a search for lower electronic states, in x2c-TZVPPall (quadruple zeta from K on) with added diffuse functions, and with no counterpoise correction. Open shells are unrestricted, and so is a singlet where that lowers it. Each species has the spin that is lowest in ωB97M-V, which is the main method. ωB97M(2) is a double hybrid. Its second-order term can fail badly for a partly filled d shell, above all in the first row.", "CCSD(T)": "On restricted Hartree–Fock orbitals, in x2c-TZVPPall, plus MP2's change on going to x2c-QZVPPall with added diffuse functions. Hf to Hg instead have cc-pwCVTZ-PP and cc-pwCVQZ-PP, with core potentials. The valence is correlated, with any shells just under it, and the rest is frozen. It isn't extrapolated to a complete basis.", "thermal_terms": "An ideal gas at 1 bar, of rigid rotors with PBE0-D3(BJ)'s unscaled harmonic vibrations. The entropy of modes under about 100 cm⁻¹ is damped by Grimme's formula. Only one conformer counts, so entropies and free energies of floppy molecules are rough. All the methods share these terms, and the spin–orbit shift.", "charges_and_bond_orders": "Intrinsic charges and spin populations come from the DFT code's own form of intrinsic atomic orbitals, and bond orders are Wiberg–Mayer indices in similar orbitals.", "spin_orbit_coupling": "Its shift is that of self-consistent two-component PBE0, in a triple-zeta basis with spin–orbit core potentials on heavy atoms. A light degenerate radical has its first-order lowering instead, and a free F, Cl or Br atom has its hydride's shift plus that lowering (an atom's from the DFT code's built-in PBE atom)."}, "check_against_measurements": "This reaction counts as unchecked, as the check had too few cases like it. On 30 measured transition metals' bond enthalpies (nearly all to F, Cl or methyl, and none of them to Zr or Hf), ωB97M-V is off by a mean of 18 kJ/mol (4.8%), and passes the marks that were set beforehand.", "check_of_the_search": "Of 139 random reactions that were searched again, with 2.5 times the effort and other random starts, 0 of 263 species and 2 of 32 saddles came out over 4 kJ/mol lower. The largest fall in a barrier was 41 kJ/mol (13%). The reaction enthalpies moved by a mean of 0.1 kJ/mol (0.04%). That leaves out 1 whose repeat hadn't ended.", "products_less_reactants": {"enthalpy_at_298_K_kJ_per_mol": {"ωB97M-V": 274.9, "PBE0-D3(BJ)": 254.4, "r²SCAN-D4": 242.4, "ωB97M(2)": 278.1, "CCSD(T)": 276.3}, "agreement": "The 5 values agree on its sign. They span 36 kJ/mol, or 13% of ωB97M-V's.", "its_parts_kJ_per_mol": {"ωB97M-V electronic energy": 281.7, "spin–orbit shift": 0.4, "PBE0-D3(BJ) zero-point energy": -8.2, "heating to 298 K": 1.0}, "PBE0-D3(BJ)_entropy_at_298_K_J_per_mol_K": 203, "ωB97M-V_Gibbs_energy_at_1_bar_kJ_per_mol": {"298 K": 214, "500 K": 171, "700 K": 128}, "D3(BJ)_dispersion's_part_of_PBE0's_value_kJ_per_mol": 20.1}, "the_broken_bond_in_PBE0-D3(BJ)": {"ligand": "tBu", "distances_Å": {"Hf–C": 2.235}, "bond_order": 0.75, "relaxed_force_constant_N_per_m": 180, "ligand's_intrinsic_charge_e": -0.38, "ligand's_Bader_charge_e": -0.54, "electronic_energy_to_part_the_unrelaxed_fragments_kJ_per_mol": 308, "their_relaxation_afterwards_kJ_per_mol": {"the rest": -9, "the ligand": -38}}, "ceilings_on_the_rate": {"method": "A rough ceiling, as no path was searched: the equilibrium constant, times the rate at which the two products would rejoin if every collision of hard spheres 5 Å across did so, and at most kT/h. A barrier to rejoining, a change of spin or the need to line up makes the real rate lower, perhaps by powers of ten. It's the forward rate alone, in the high-pressure limit, so a small molecule at a reactor's pressure can be far slower, and a surface far faster. The rates aren't checked against measurements, and an error of 10 kJ/mol changes one 8-fold at 300 °C. The methods share their entropies, whose error can be tenfold too, and isn't in the spread.", "200 °C": {"log10_of_the_rate_per_s": {"ωB97M-V": -9.8, "PBE0-D3(BJ)": -7.5, "r²SCAN-D4": -6.2, "ωB97M(2)": -10.1, "CCSD(T)": -9.9}, "spread_across_methods_in_powers_of_ten": 3.9, "in_ωB97M-V": {"set_by": "the products' parting", "ΔH_kJ_per_mol": 273, "log10_of_the_prefactor_of_exp(−ΔH/RT)_per_s": 20.3}}, "300 °C": {"log10_of_the_rate_per_s": {"ωB97M-V": -4.5, "PBE0-D3(BJ)": -2.6, "r²SCAN-D4": -1.5, "ωB97M(2)": -4.7, "CCSD(T)": -4.6}, "spread_across_methods_in_powers_of_ten": 3.2, "in_ωB97M-V": {"set_by": "the products' parting", "ΔH_kJ_per_mol": 271, "log10_of_the_prefactor_of_exp(−ΔH/RT)_per_s": 20.3}}, "400 °C": {"log10_of_the_rate_per_s": {"ωB97M-V": -0.7, "PBE0-D3(BJ)": 0.9, "r²SCAN-D4": 1.8, "ωB97M(2)": -1.0, "CCSD(T)": -0.8}, "spread_across_methods_in_powers_of_ten": 2.8, "in_ωB97M-V": {"set_by": "the products' parting", "ΔH_kJ_per_mol": 270, "log10_of_the_prefactor_of_exp(−ΔH/RT)_per_s": 20.2}}}, "species": [{"species": "Hf(tBu)(OMe)3", "name": "(tert-butyl)trimethoxohafnium", "formula": "C7H18HfO3", "spin": "singlet", "starts_relaxed": {"by the learned potential": 32, "by DFT, until clearly higher": 1}, "in_PBE0-D3(BJ)": {"bonds_to_the_centre": [{"ligand": "tBu", "count": 1, "distances_Å": {"Hf–C": 2.235}, "bond_order": 0.75, "relaxed_force_constant_N_per_m": 180, "ligand's_intrinsic_charge_e": -0.38}, {"ligand": "OMe", "count": 3, "distances_Å": {"Hf–O": 1.912}, "bond_order": 1.0, "relaxed_force_constant_N_per_m": 403, "ligand's_intrinsic_charge_e": -0.37}], "angles_degrees": {"C–Hf–O": [104], "O–Hf–O": [114]}, "centre's_charge_e": {"intrinsic": 1.5, "Bader": 2.54}, "dipole_moment_D": 1.96, "highest_filled_level_eV": -6.03, "orbital_gap_eV": 5.68, "zero_point_energy_kJ_per_mol": 638.9, "entropy_at_298_K_J_per_mol_K": 593, "strongest_harmonic_infrared_bands_[cm⁻¹,km/mol]": [[1225, 1137], [1267, 177], [2975, 269], [3007, 358], [3074, 221]], "atoms_Å": "Hf 0.000 0.000 0.000; C 2.881 0.380 1.062; C 2.155 -0.581 0.126; C 2.779 -0.511 -1.264; C 2.266 -2.003 0.666; H 3.947 0.115 1.142; H 2.469 0.358 2.075; H 2.835 1.414 0.707; H 2.293 -1.194 -1.968; H 3.844 -0.791 -1.228; H 2.728 0.496 -1.689; H 3.321 -2.311 0.737; H 1.763 -2.729 0.020; H 1.837 -2.097 1.668; C -0.030 3.078 -1.178; O 0.044 1.782 -0.691; H -0.328 3.776 -0.389; H -0.758 3.150 -1.993; H 0.943 3.397 -1.564; C -1.400 -2.167 -2.050; O -0.756 -1.292 -1.190; H -2.297 -2.586 -1.583; H -1.700 -1.659 -2.972; H -0.739 -2.997 -2.318; C -1.161 -0.205 3.077; O -0.615 -0.133 1.806; H -1.837 -1.062 3.165; H -1.727 0.702 3.312; H -0.372 -0.317 3.827"}}, {"species": "Hf(OMe)3", "name": "trimethoxohafnium", "formula": "C3H9HfO3", "spin": "doublet", "⟨S²⟩_in_ωB97M-V": 0.751, "starts_relaxed": {"by the learned potential": 32, "by DFT, until clearly higher": 1}, "in_PBE0-D3(BJ)": {"bonds_to_the_centre": [{"ligand": "OMe", "count": 3, "distances_Å": {"Hf–O": 1.909}, "bond_order": 1.01, "relaxed_force_constant_N_per_m": 411, "ligand's_intrinsic_charge_e": -0.38}], "angles_degrees": {"O–Hf–O": [120]}, "centre's_charge_e": {"intrinsic": 1.15, "Bader": 2.07}, "centre's_intrinsic_spin_population": 1.04, "dipole_moment_D": 0.01, "highest_filled_level_eV": -4.47, "orbital_gap_eV": 3.16, "zero_point_energy_kJ_per_mol": 324.6, "entropy_at_298_K_J_per_mol_K": 483, "strongest_harmonic_infrared_bands_[cm⁻¹,km/mol]": [[174, 31], [493, 152], [1222, 1393], [3010, 346], [3079, 203]], "atoms_Å": "Hf 0.000 0.000 0.000; C -3.050 -1.047 0.682; O -1.767 -0.606 0.394; H -3.733 -0.807 -0.138; H -3.430 -0.573 1.593; H -3.061 -2.131 0.830; C 1.439 -0.848 -2.841; O 0.834 -0.495 -1.644; H 0.697 -1.205 -3.563; H 2.171 -1.646 -2.682; H 1.959 0.009 -3.280; C 1.607 1.897 2.164; O 0.934 1.097 1.252; H 0.916 2.586 2.661; H 2.382 2.488 1.666; H 2.087 1.282 2.932"}}, {"species": "tBu", "name": "tert-butyl radical", "formula": "C4H9", "smiles": "C[C](C)C", "spin": "doublet", "⟨S²⟩_in_ωB97M-V": 0.754}], "run_times": ["search over shapes, conformers and spins, with the learned potential OrbMol-v2, 3 runs (13 to 29 atoms): 9 to 194 s each on 4 vCPUs (AMD EPYC).", "PBE0-D3(BJ) relaxations and vibrations, in the DFT code (29 atoms): 349 s on 16 vCPUs (AMD EPYC).", "single points in four functionals, with PBE0's charges and bond orders, in the DFT code (29 atoms): 201 s on 16 vCPUs (AMD EPYC).", "PBE0-D3(BJ) relaxations and vibrations, in the DFT code (16 atoms): 288 s on 8 vCPUs (AMD EPYC).", "single points in four functionals, with PBE0's charges and bond orders, in the DFT code (16 atoms): 140 s on 8 vCPUs (AMD EPYC).", "PBE0-D3(BJ) relaxations and vibrations, in the DFT code (13 atoms): 42 s on 4 vCPUs (AMD EPYC).", "single points in four functionals, with PBE0's charges and bond orders, in the DFT code (13 atoms): 39 s on 4 vCPUs (AMD EPYC).", "PBE0 single points without and with spin–orbit coupling, in the DFT code, 2 runs (16 to 29 atoms): 32 to 48 s each on 8 vCPUs (AMD EPYC).", "CCSD(T) in a triple-zeta basis, and MP2 in a quadruple-zeta one, in the DFT code (29 atoms): 65 s on one H200.", "CCSD(T) in a triple-zeta basis, and MP2 in a quadruple-zeta one, in the DFT code, in which at least one calculation stopped for want of memory (16 atoms): 110 s on 16 vCPUs (AMD EPYC).", "CCSD(T) in a triple-zeta basis, and MP2 in a quadruple-zeta one, in the DFT code (16 atoms): 1,003 s on 32 vCPUs (AMD EPYC).", "PBE0 single points without and with spin–orbit coupling, in the DFT code (13 atoms): 26 s on 4 vCPUs (AMD EPYC).", "CCSD(T) in a triple-zeta basis, and MP2 in a quadruple-zeta one, in the DFT code (13 atoms): 83 s on 8 vCPUs (AMD EPYC).", "PBE0-D3(BJ) single points of the two unrelaxed fragments, in the DFT code (16 atoms): 15 s on 8 vCPUs (AMD EPYC)."]}